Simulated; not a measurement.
{"formula": "Ti6Ir7Al16", "space_group": "Fm-3m", "property": "surface energy and work function", "of": {"face": "(1 0 0)", "terminations": ["4 Al, with Ti at 0.23 Å beneath it as cut", "4 Al, with Ti4Ir3 at 1.45 Å beneath it as cut"]}, "method": {"name": "r²SCAN on a slab", "program": "dft", "known_error": "In our r²SCAN tests, work functions were 0.2 eV too low on average and up to 0.7 (37 faces of 16 crystals), and five elements' mean surface energies within 21% of measurement; compounds' are untested."}, "notes": ["The surface stress is rough: in our test on one face of a metal, it went from 0.8 to 1.9 N/m with the mesh and the thickness.", "The cut breaks 16.4 Al–Al (2.75 Å), 16.4 Ir–Al (2.47 to 2.65 Å), 16.4 Ti–Al (2.71 to 3.19 Å), 5.5 Ti–Ir (3.14 Å) and 5.5 Ti–Ti (3.03 Å) bonds per nm², for the two new faces together.", "The slab's two sides differ, so its energy and stress are their means, and any pair of numbers is in the order of the terminations.", "The slab is bare and stoichiometric. A learned potential (PET-OMat) chose its cut and starting positions, from which r²SCAN relaxed it, with its middle held. A reconstruction may have been missed, and no other thickness was tried.", "The values leave out spin–orbit coupling."], "values": {"mean_surface_energy_J_per_m2": 2.09, "work_function_eV": [4.2, 3.81], "mean_tensile_surface_stress_averaged_over_directions_N_per_m": 1.3, "outer_atoms_move_out_from_slab_middle_A": [{"Al": -0.04}, {"Al": -0.22}]}, "structure": {"cell": {"a": 12.08}, "sites": [["Ti", "24e", 0.3226, 0, 0], ["Ir", "4a", 0, 0, 0], ["Ir", "24d", 0, 0.25, 0.25], ["Al", "32f", 0.1203, 0.1203, 0.1203], ["Al", "32f", 0.3417, 0.3417, 0.3417]], "relaxed_in": "r²SCAN", "starting_structure": "a calculated one from the Materials Project", "slab": {"atoms": 58, "thickness_A": 12.1, "surface_cell": {"a": 8.54, "b": 8.54, "gamma": 90.0}}}, "ground_state": {"method": "r²SCAN", "program": "dft", "energy_above_hull_meV_per_atom": 33, "magnetic_order": "none"}, "notes_on_the_results": {"notes": ["Another cut of this face gives 2.17 J/m², as the mean of its two sides."]}, "run_times": {"this_property": ["The learned potential PET-OMat, first guess at the structure, which DFT may not use (29 atoms): 10 s on 4 vCPUs (AMD EPYC).", "The learned potential PET-OMat, screening and relaxations of candidate slabs, 4 runs: from 80 s (at most 112 atoms, 1 face) to 3.8 min (at most 200 atoms, 3 faces) on 16 vCPUs (AMD EPYC), summing to 9.0 min.", "r²SCAN relaxation in a fixed cell, 5 runs (cell with vacuum): from 51 s (58 atoms, 25 k-points, 6 steps) to 3.2 min (87 atoms, 15 k-points, 9 steps) on 16 vCPUs (AMD EPYC), summing to 8.0 min.", "r²SCAN single point, 8 runs: from 49 s (29 atoms, 490 k-points) to 2.9 min (87 atoms, 35 k-points, cell with vacuum) on 16 vCPUs (AMD EPYC), summing to 11 min.", "Together these used 7.4 vCPU-hours.", "These runs were for 5 cuts of its faces together."]}}